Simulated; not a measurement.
{"formula": "KAuS", "space_group": "Cmcm", "property": "electric field gradients and quadrupole couplings", "method": {"name": "r²SCAN+rVV10", "program": "dft", "known_error": "These runs use's own PAW data, which differ from the ground state's."}, "notes": ["The gradients are for atoms at rest. Vzz is the tensor's principal value of largest size. A coupling is the size of eQVzz/h, for the isotope's tabulated quadrupole moment Q (Stone, IAEA, INDC(NDS)-0833, 2021).", "Spin–orbit coupling is left out, which can move the gradients at and beside Au. In our tests it moved some heavy elements' by next to nothing, and Bi's in Bi₂Se₃ by over half.", "The remaining notes are on the crystal's structure and ground state.", "The gap in r²SCAN+rVV10 is typically 20 to 30% too narrow, by our tests.", "With spin–orbit coupling a gap in r²SCAN+rVV10 is usually too narrow, so it needn't be nearer the real one than the gap without."], "caution": "Some of these results are doubtful; see the notes after them.", "structure": {"cell": {"a": 6.237, "b": 7.841, "c": 6.446}, "sites": [["K", "4c", 0, 0.3723, 0.25], ["Au", "4a", 0, 0, 0], ["S", "4c", 0, 0.7872, 0.25]], "relaxed_in": "r²SCAN+rVV10", "starting_structure": "a measured one from the Crystallography Open Database"}, "values": {"sites": {"K": {"Vzz_1e21_V_per_m2": -2.45, "asymmetry": 0.93, "isotope": "39K", "quadrupole_coupling_size_MHz": 3.58, "highest_NQR_line_MHz": 2.03}, "Au": {"Vzz_1e21_V_per_m2": -54.1, "asymmetry": 0.06, "Vzz_axis": "towards a neighbouring S", "isotope": "197Au", "quadrupole_coupling_size_MHz": 716, "highest_NQR_line_MHz": 358}, "S": {"Vzz_1e21_V_per_m2": -12.3, "asymmetry": 0.15, "isotope": "33S", "quadrupole_coupling_size_MHz": 20.6, "highest_NQR_line_MHz": 10.3}}}, "ground_state": {"method": "r²SCAN+rVV10", "program": "dft", "energy_above_hull_meV_per_atom": 0, "magnetic_order": "none"}, "notes_on_the_results": {"notes": ["Among the atoms of Au, Vzz lies along 2 different directions.", "By Löwdin's projections in the DFT code, Au's d orbitals hold 9.70 electrons, and dxy + dx²−y² − (dxz + dyz)/2 − dz² is +0.26, with z along the axis of Vzz. These counts move charge from anions to cations, so they compare only between sites with like neighbours, and to about 0.03 electron. A positive imbalance makes Vzz more positive, but uneven p orbitals, which aren't counted, often outweigh it.", "The gradient at Au is less sure than the known error says. Those of linear gold(I) were 11 to 38% too small, and those of square-planar gold(III) up to 1.9 mm/s off, most of all where the measured one is near zero.", "Where the asymmetry is near 1, Vzz's sign and axis say little.", "The remaining notes are on the crystal's structure and ground state.", "Only estimates put some other structures of this formula higher, so one may still be lower. They rest partly on a stored DFT result in the DFT code's r²SCAN, shifted by a fit to the scale of the DFT code's r²SCAN+rVV10, and partly on a structure that a learned potential relaxed, and DFT didn't."]}, "run_times": {"this_property": ["r²SCAN+rVV10 single point with electric field gradients (6 atoms, 240 k-points): 26 s on 4 vCPUs (Intel Xeon).", "r²SCAN+rVV10 single point (6 atoms, 240 k-points): 11 s on 4 vCPUs (AMD EPYC).", "Together these used 2.5 vCPU-minutes."]}}